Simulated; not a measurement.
{"formula": "Cs3TlCe2S6", "space_group": "C2/m", "property": "refractive index and optical absorption", "method": {"name": "r²SCAN+rVV10 by independent particles, moved to HSE06's gap, without excitons, local fields, phonons or spin–orbit coupling", "program": "dft", "known_error": "In our tests on 54 crystals with direct gaps over 1.2 eV, it missed the refractive index measured below the gap by 3% on average, while Abbe numbers were about a quarter too high, and absorption near the edge was often only half the measured."}, "notes": ["The onsets share the error of HSE06's gap. In our three tests on gaps that end in an empty f level, HSE06 without spin–orbit coupling lay 0 to 1.1 eV above the measured optical gap.", "Coordinates of k are in the reciprocal axes of the conventional cell.", "The remaining notes are on the crystal's structure and ground state.", "r²SCAN leaves the 4f electron of trivalent Ce at the Fermi level, which can make an insulator a metal. A partly filled 4f shell has several states in r²SCAN, and a calculation can end in one that is up to 0.1 eV per atom above the lowest.", "Without spin–orbit coupling, a narrow gap in r²SCAN+rVV10 of a compound of Sb, Te, Hg or Tl can be too wide as well as too narrow.", "With spin–orbit coupling a gap in r²SCAN+rVV10 is usually too narrow, so it needn't be nearer the real one than the gap without."], "caution": "Some of these results are doubtful; see the notes after them.", "structure": {"cell": {"a": 19.914, "b": 4.211, "c": 9.39, "beta": 107.3}, "sites": [["Cs", "2a", 0, 0, 0], ["Cs", "4i", 0.3505, 0, 0.6659], ["Tl", "2c", 0, 0, 0.5], ["Ce", "4i", 0.3294, 0, 0.167], ["S", "4i", 0.1743, 0, 0.6462], ["S", "4i", 0.1817, 0, 0.0418], ["S", "4i", 0.4643, 0, 0.2456]], "relaxed_in": "r²SCAN+rVV10", "starting_structure": "a calculated one from the Alexandria database"}, "values": {"refractive_index_at_long_wavelengths": 2.4, "electronic_permittivity": 5.77, "refractive_index_at_589_nm": 2.63, "refractive_index_at_589_nm_by_polarisation": {"at 29° from c": 2.35, "along b": 2.69, "at 46° from a": 2.85}, "birefringence_at_long_wavelengths": 0.344, "birefringence_at_589_nm": 0.496, "abbe_number": null, "onset_of_direct_absorption_at_1_per_μm_eV": 1.61, "onset_above_band_gap_eV": 0.28, "onset_of_direct_absorption_at_10_per_μm_eV": 2.24, "direct_absorption_at_589_nm_per_μm": 6.4, "efficiency_of_an_ideal_solar_cell_0.5_μm_thick_by_direct_absorption_percent": 24.2}, "ground_state": {"method": "r²SCAN+rVV10", "program": "dft", "energy_above_hull_meV_per_atom": 34, "magnetic_order": "none"}, "notes_on_the_results": {"notes": ["Every transition is moved up by 0.89 eV, which makes the least direct gap 1.48 eV, as in HSE06. The band gap in HSE06 is 1.33 eV, and without phonons nothing is absorbed between the two.", "The transition across r²SCAN+rVV10's least direct gap, at the zone-boundary point k = (0, 0, 0.5), is forbidden or nearly so: its Kane energy 2|p|²/m is under 0.01 eV. No transition at that point up to 3.0 eV higher has a mean Kane energy of 1 eV.", "Some polarisation reaches 1 per μm at 1.58 eV, and at 1.80 eV all of them do, a spread of 0.21 eV. The first polarisation lies at 53° from a and the last at 28° from c, 82° apart.", "Up to 8 eV, the mean ε₂, smoothed by 0.1 eV, has peaks of 2.1 at 2.3 eV, 4.1 at 3.1 eV and 4.9 at 5.1 eV.", "Light of 589 nm lies above the direct gap, so the index there is the real part of a complex one, which we haven't tested and which can change fast with the wavelength. The mean index rises by 0.0465 from 656 to 486 nm, for an Abbe number of 35.2, which doesn't count, since the crystal absorbs at or near those wavelengths.", "Sunlight (AM1.5G) offers 35.1 mA/cm² above the band gap of 1.33 eV, of which a film 500 nm thick on a mirror, with no reflection at its front, absorbs 25.5 by direct transitions. With only the radiative loss of a perfect absorber with that gap, a film's efficiency would be 24.2%. That is as uncertain as the absorption near the edge.", "The shift exceeds the gap that it corrects, so the strength of the absorption near the edge is uncertain. If p, d or f levels of Tl form a band edge, spin–orbit coupling mixes them, which can brighten a weak or forbidden transition, though not one that parity forbids, and can shrink the spread between polarisations. r²SCAN+rVV10 misplaces the f levels of Ce, so the transitions from or to them are unreliable.", "Spin–orbit coupling, which is left out, narrows the least direct gap by 0.16 eV, and may move the onsets by as much. The absorption at 589 nm could then be much stronger.", "The remaining notes are on the crystal's structure and ground state.", "Its Ce comes out tetravalent, with no moment, which is doubtful in a compound without N, O, F or Cl: in our tests Ce was trivalent in all 30 such compounds that had a gap and a measured structure, though most of their formulas ask for that. So the real crystal, if it exists, may have moments on Ce, and then a narrower gap or none, whatever the method's usual error."]}, "run_times": {"this_property": ["HSE06 single point with band energies (12 atoms, 60 k-points, bands at 7 k-points): 4.6 min on 32 vCPUs (Intel Xeon).", "r²SCAN+rVV10 single point with independent-particle optics (12 atoms, 96 k-points, 140 bands, k·p interpolation between the k-points): 26 s on 16 vCPUs (AMD EPYC).", "r²SCAN+rVV10 single point with independent-particle optics (12 atoms, 96 k-points, 1 k-point for the optics, 44 empty bands): 18 s on 16 vCPUs (AMD EPYC).", "Together these used 2.7 vCPU-hours."]}}